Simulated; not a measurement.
{"formula": "MgSc2NbN4", "space_group": "P2/m", "property": "relaxed structure and formation energy", "method": {"name": "r²SCAN", "program": "dft", "known_error": "On compounds other than oxides and halides in our tests, it missed measured formation enthalpies by 0.06 eV per atom and volumes by 1.6% on average. Its competing phases and elements may have used any of our builds. Put on one zero, their energies agreed within 0.13 meV per atom in nine of ten, but about one magnetic run in fifty ended in another state."}, "notes": ["A learned potential took the relaxation's first steps, and DFT finished it. No distortion of lower symmetry was looked for, except any that an order of spins or orbitals brings, so the crystal may be unstable against one.", "The hull is built from a list of measured and predicted phases of these elements, in the same method. Most of those were relaxed by a learned potential and then loosely by DFT, which in a few left the potential's cell as it was.", "In our tests the cohesive energies of 22 transition metals missed by 0.4 eV per atom on average, and a compound carries its elements' errors in proportion.", "The states at the Fermi level are averaged over about 0.1 eV.", "A label such as Sc1 counts that element's sites, in the structure's order.", "The formation energy is relative to hcp Mg, hcp Sc (ferromagnetic in r²SCAN, unlike the real metal; the moments lower that metal by about 40 meV per Sc atom), bcc Nb and N₂ molecules.", "Our list of phases has no other structure of this formula, so none was compared."], "values": {"formation_energy_eV_per_atom": -1.719, "energy_above_hull_meV_per_atom": 32, "cohesive_energy_eV_per_atom": 6.14, "band_gap_eV": 0.0, "states_at_fermi_level_per_eV_per_atom": 0.16, "unenhanced_sommerfeld_coefficient_mJ_per_K2_per_mol_of_atoms": 0.37, "density_g_per_cm3": 5.05, "volume_Å3_per_atom": 10.82, "magnetic_order": "none", "dimensions_of_bonding": 3, "is_polar": false, "nearest_neighbours_Å": {"Nb–N": 2.13, "Mg–N": 2.2, "Sc–N": 2.2}, "neighbours": {"Mg": "6 N (2 at 2.20 and 4 at 2.23 Å) [MgN₆ octahedron]", "Sc1": "6 N (4 at 2.24 and 2 at 2.28 Å), 4 Mg at 3.12 Å, 6 Sc at 3.13 Å and 2 Nb at 3.14 Å [ScN₆ octahedron]", "Sc2": "6 N (2 at 2.20 and 4 at 2.21 Å), 4 Nb at 3.12 Å, 6 Sc at 3.13 Å and 2 Mg at 3.14 Å [ScN₆ octahedron]", "Nb": "6 N (2 at 2.13 and 4 at 2.19 Å), 6 Sc (4 at 3.12 and 2 at 3.14 Å), 4 Mg at 3.13 Å and 2 Nb at 3.13 Å [NbN₆ octahedron]", "N1": "2 Nb at 2.19 Å, 3 Sc (1 at 2.20 and 2 at 2.24 Å) and 1 Mg at 2.20 Å", "N2": "1 Nb at 2.13 Å, 3 Sc (2 at 2.21 and 1 at 2.28 Å) and 2 Mg at 2.23 Å"}, "shortest_distances_of_other_pairs_Å": {"Mg–Mg": 3.13}, "lowest_mixture_of_other_formulas": [{"formula": "ScN", "space_group": "Fm-3m", "share_of_atoms": 0.375, "formation_energy_eV_per_atom": -2.18, "structure_is_from": "the Materials Project"}, {"formula": "Mg2NbN3", "space_group": "C2/c", "share_of_atoms": 0.375, "formation_energy_eV_per_atom": -1.241, "structure_is_from": "the Materials Project"}, {"formula": "ScNbN2", "space_group": "P6_3/mmc", "share_of_atoms": 0.25, "formation_energy_eV_per_atom": -1.874, "structure_is_by_analogy": true}], "energy_above_that_mixture_meV_per_atom": 32}, "structure": {"cell": {"a": 5.404, "b": 3.128, "c": 5.416, "beta": 108.98}, "sites": [["Mg", "1a", 0, 0, 0], ["Sc", "1e", 0.5, 0.5, 0], ["Sc", "1g", 0.5, 0, 0.5], ["Nb", "1f", 0, 0.5, 0.5], ["N", "2m", 0.2449, 0, 0.7445], ["N", "2n", 0.2433, 0.5, 0.2604]], "relaxed_in": "r²SCAN", "before_relaxation": {"source": "a calculated one from the Alexandria database", "space_group": "P2/m", "cell": {"a": 5.435, "b": 3.146, "c": 5.457, "beta": 109.02}, "sites": [["Mg", "1a", 0, 0, 0], ["Sc", "1e", 0.5, 0.5, 0], ["Sc", "1g", 0.5, 0, 0.5], ["Nb", "1f", 0, 0.5, 0.5], ["N", "2m", 0.2459, 0, 0.7456], ["N", "2n", 0.2445, 0.5, 0.2595]]}}, "notes_on_the_results": {"notes": ["Through its 6 N, Mg shares edges with 2 Mg, 6 Sc and 4 Nb, and corners with 6 Sc. Through its 6 N, Sc1 shares edges with 4 Mg, 6 Sc and 2 Nb, and corners with 6 Nb. Through its 6 N, Sc2 shares edges with 2 Mg, 6 Sc and 4 Nb, and corners with 6 Mg. Through its 6 N, Nb shares edges with 4 Mg, 6 Sc and 2 Nb, and corners with 6 Sc.", "No lower state came from starting with parallel spins."]}, "run_times": {"relaxation_and_ground_state": ["The learned potential PET-MAD, first guess at the structure, which DFT may not use (8 atoms): 9 s on 4 vCPUs (Intel Xeon).", "r²SCAN single point, 4 runs (8 atoms): from 8 s (120 k-points, spin-polarised) to 16 s (384 k-points, spin-polarised, light settings) on 4 vCPUs (AMD EPYC), summing to 49 s.", "r²SCAN single point (8 atoms, 960 k-points): 8 s on 16 vCPUs (AMD EPYC).", "r²SCAN relaxation, 2 runs (8 atoms): 9 s (420 k-points, 5 steps) and 13 s (960 k-points, 4 steps) on 16 vCPUs (AMD EPYC).", "r²SCAN single point with band energies (8 atoms, 540 k-points, bands at 690 k-points): 11 s on 16 vCPUs (AMD EPYC).", "Together these used 15 vCPU-minutes."]}}